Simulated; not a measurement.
{"series": "Guests put into the same voids of amorphous TaC, in which only the guest changes", "guest": "Ta", "host": "amorphous TaC", "what": "One extra Ta atom, put in turn into each cell's roomiest void and the roomiest that lies 4.5 Å or more from that, and the lowest way that was found out of the place in which it comes to rest. That can be the site of a host atom, which it has pushed away. These are single hops, often uphill or with neighbours moving too, and not a path across the film.", "method": "Plane-wave PAW DFT in our DFT code, in neutral cells at the host's own lattice, with a Gaussian smearing of 0.1 eV and no vibrational terms. r²SCAN relaxed the atoms to about 0.025 eV/Å, and ran climbing-image elastic bands to 0.06, at the one k-point (¼, ¼, ¼) and without the program's default test that a top has only one unstable direction. Its energies are single points with a search for lower electronic states, on a shifted 2×2×2 mesh, with a smooth cutoff centred on 510 eV, and are extrapolated to no smearing. PBEsol and RPBE have the same structures, scaled to the host's volume in that functional, with no relaxation or search of their own, so a very low barrier can come out negative. They start from r²SCAN's state, or for a foreign guest from V to Ni afresh, with a moment on it.", "search": "The learned potential PET-MAD-S 1.6 let the guest fall, up to six times, to any lower state that it found within 2 Å or behind a barrier under 0.3 eV. It then pulled it in up to 16 directions until it rested in a well 2 Å or more away, and relaxed up to six of those paths. r²SCAN ran up to four of the lowest. From r²SCAN's start, another learned potential then made bands to up to 32 points around the guest, and r²SCAN ran up to three of the lowest. Where r²SCAN met a lower start, both searches proposed again from there, for up to six rounds in all. r²SCAN's lowest band from the last start that moves the guest 1.8 Å or more is given, with any that ends in a well preferred.", "definitions": "The solution energy is the cell's with the guest, less the host's and that of an atom of the guest's element. Where the host relaxed to a lower state once the guest was taken out, that state is the reference (host_settled_by_eV). The barrier is the path's top over its start, and the top over the element is the sum of those two. Any settling of the glass along the path counts in its top and end. An element's reference is its crystal, relaxed in each functional: body-centred cubic Ta. A rate is (kT/h) exp(−barrier/kT), with that prefactor assumed, for a guest that is already at the start. It ignores the hop back, and so is no rate of diffusion. Neighbours lie within 0.45 Å of the sum of the two covalent radii. Charges and volumes are Bader's, and are null where the program warned of unstable basins at or beside the guest, and for Be, whose charges proved erratic. Moments are Hirshfeld's, and in a host that is otherwise no magnet a small one on the cell alone may be an artefact. atoms_near lists those within 3.6 Å of the guest, by their x, y and z from it in Å. band is at the one k-point, and gives each image's distance of the guest from its start in Å, and its energy in eV. Of the other bands, an unfinished one was usually stopped as too high, so its top is no saddle, and one to no well ends under 0.05 eV below its top. band's_warnings are the program's own codes. estimated_change_at_a_relaxed_volume_eV comes from the pressures and the bulk modulus, and isn't included in any value.", "lab_check": "This missed its check. It rests on three loose measurements of Cu's activation energy, with a mark of 25% on average. The last probably includes the energy of solution, and our mean top over the element is 58% under it. We found no value that we could use for amorphous Ta–N, Ta–Si–N, Ti–Si–N, W–N or a carbide. In 32 scored cases in metallic glasses the same barrier was on average 53% off, and too low in all. So these single hops' barriers and rates shouldn't be taken for those of long-range diffusion. No solution energy was checked.", "known_errors": "Sites differ, so in nitrides and carbides a case's mean solution energy has a standard error of about 0.24 eV (34% of its typical size), and its mean barrier one of 0.23 eV (18%). In other hosts those are 0.16 eV (26%) and 0.18 eV (16%). A missed path leaves a barrier too high, and a missed site leaves a solution energy too high and usually its barrier too low. A settling of the glass that no run exposed counts as binding, and leaves a solution energy too low. The later rounds of the search lowered the first round's top by over 0.1 eV in 161 of 791 voids. In 5% of hops the motion across the top is chiefly the host's, so the barrier of the guest's own step may differ. In 15 cases, a search twice as hard from another seed moved 90 solution energies by a mean of 0.24 eV (31% of their mean size): 22 down and 14 up by over 0.1 eV, and at worst by 2.0. It moved 88 barriers by a mean of 0.29 eV (22% of their mean size): 22 down and 24 up by over 0.1 eV, and at worst by 2.5. It moved those 15 cases' mean barriers by a mean of 0.16 eV (12% of their mean size). Going from the one k-point to the mesh moved 1309 barriers of voids and vacancies by a mean of 0.05 eV (5% of their mean size), and a 3×3×3 mesh then moved 16 voids' barriers by a mean of 0.02 eV (1% of their mean size). VASP's r²SCAN, on the same structures, differed from 23 barriers by a mean of 0.005 eV (0.5% of their mean size). The test of a top's order left 13 voids' barriers unchanged, 12 of them in metallic glasses. Three more, in trial cells of nitrides, gave no comparison, as the repeat found a lower start. No larger cell was tried.", "the_host": {"cells": "3 periodic cells with no surface, chosen from four or five for a low energy and no strong Bragg peak, though so small a cell can be partly ordered or demixed. Learned potentials quenched them from the melt (NEP89, under 1 GPa, at about 800 K/ps; PET-MAD-S 1.6 at about 400 K/ps). The learned PET-MAD-S 1.6 annealed each briefly and kept whichever of 440 or more local disturbances, swaps of unlike atoms among them, lowered it, and r²SCAN relaxed it to about zero stress. Such a glass can still settle further, and a deposited film can be more porous, less pure or crystalline.", "atoms_in_a_cell": {"C": 56, "Ta": 56}, "in_r²SCAN_without_spin": {"density_g_cm3": 13.17, "one_cell's_rough_bulk_modulus_GPa": 240, "states_at_the_Fermi_level_per_eV_and_atom": 0.29, "mean_Bader_charges_e": {"C": -1.66, "Ta": 1.66}}}, "over_the_voids": {"solution_energy_eV": {"count": 6, "r²SCAN's_range": [-1.87, 1.2], "r²SCAN's_standard_error": 0.47, "methods'_agreement_beyond_0.05_eV": {"on_each_member's_sign": {"agree": 6, "disagree": 0}, "on_each_pair's_order": {"agree": 15, "disagree": 0}}}, "barrier_eV": {"count": 6, "r²SCAN's_range": [0.62, 3.24], "r²SCAN's_standard_error": 0.41, "methods'_agreement_beyond_0.05_eV": {"on_each_member's_sign": {"agree": 6, "disagree": 0}, "on_each_pair's_order": {"agree": 14, "disagree": 1}}}, "top_over_the_element_eV": {"count": 6, "r²SCAN's_range": [-0.66, 2.76], "r²SCAN's_standard_error": 0.56, "methods'_agreement_beyond_0.05_eV": {"on_each_member's_sign": {"agree": 6, "disagree": 0}, "on_each_pair's_order": {"agree": 14, "disagree": 1}}}}, "voids": [{"cell": 1, "took_the_site_of_a_host_atom": "Ta", "solution_energy_eV": {"r²SCAN": -1.87, "PBEsol": -2.54, "RPBE": -1.88}, "end_over_start_eV": {"PBEsol": 1.48, "RPBE": 1.48}, "log10_of_the_hop's_rate_per_s": {"100 °C": {"r²SCAN": -10.2, "PBEsol": -9.9, "RPBE": -9.4, "spread": 0.8}, "400 °C": {"r²SCAN": 0.4, "PBEsol": 0.5, "RPBE": 0.8, "spread": 0.4}}, "in_r²SCAN": {"start's_distance_from_the_void_Å": 2.7, "at_the_start": {"neighbours": {"C": {"count": 5, "shortest_Å": 2.05, "mean_Å": 2.2}, "Ta": {"count": 9, "shortest_Å": 2.88, "mean_Å": 3.26}}, "charge_e": 1.73, "volume_Å³": 13.9, "moment_μB": 0.0}, "host_atoms_displaced_over_1_Å_at_the_start": {"C": 1, "Ta": 1}, "rise_in_the_cell's_pressure_on_insertion_GPa": 1.05, "estimated_change_at_a_relaxed_volume_eV": {"solution_energy": -0.02, "barrier": 0.02}, "at_the_top": {"neighbours": {"C": {"count": 4, "shortest_Å": 2.1, "mean_Å": 2.44}, "Ta": {"count": 10, "shortest_Å": 2.76, "mean_Å": 3.22}}, "charge_e": 1.06, "volume_Å³": 17.6, "moment_μB": 0.0}, "moving_most_across_the_top": "the guest", "at_the_end": {"neighbours": {"C": {"count": 4, "shortest_Å": 2.11, "mean_Å": 2.3}, "Ta": {"count": 10, "shortest_Å": 2.64, "mean_Å": 3.25}}, "charge_e": 1.11, "volume_Å³": 16.7, "moment_μB": 0.0}, "jump_Å": 3.1, "neighbours_left_behind": 10, "other_atoms_that_moved_over_1_Å": ["C 1.4"], "band": [[0.0, 0.0], [0.2, 0.14], [0.8, 0.42], [1.4, 0.21], [1.7, 0.13], [1.8, 0.18], [1.8, 0.14], [1.8, 0.13], [2.1, 0.59], [2.7, 1.59], [3.1, 1.35]], "other_bands'_tops_eV": ["1.64", "5.55 (unfinished)"], "moved_with_spin": false, "rise_in_the_cell's_pressure_from_start_to_top_GPa": -0.92}}, {"cell": 1, "doubts": ["Some of these results are doubtful; see the notes after them."], "solution_energy_eV": {"r²SCAN": -1.34, "PBEsol": -1.9, "RPBE": -1.29}, "barrier_eV": {"r²SCAN": 0.67, "PBEsol": 0.79, "RPBE": 0.73}, "top_over_the_element_eV": {"r²SCAN": -0.66, "PBEsol": -1.1, "RPBE": -0.56}, "end_over_start_eV": {"r²SCAN": 0.17, "PBEsol": 0.46, "RPBE": 0.25}, "log10_of_the_hop's_rate_per_s": {"100 °C": {"r²SCAN": 3.8, "PBEsol": 2.2, "RPBE": 3.0, "spread": 1.6}, "400 °C": {"r²SCAN": 8.1, "PBEsol": 7.2, "RPBE": 7.7, "spread": 0.9}}, "host_settled_by_eV": {"r²SCAN": 0.8}, "in_r²SCAN": {"start's_distance_from_the_void_Å": 0.5, "at_the_start": {"neighbours": {"C": {"count": 5, "shortest_Å": 2.16, "mean_Å": 2.28}, "Ta": {"count": 12, "shortest_Å": 2.87, "mean_Å": 3.24}}, "charge_e": 1.55, "volume_Å³": 13.1, "moment_μB": 0.0}, "host_atoms_displaced_over_1_Å_at_the_start": {"C": 2}, "rise_in_the_cell's_pressure_on_insertion_GPa": 0.49, "estimated_change_at_a_relaxed_volume_eV": {"solution_energy": -0.02, "barrier": -0.02}, "at_the_top": {"neighbours": {"C": {"count": 5, "shortest_Å": 2.03, "mean_Å": 2.23}, "Ta": {"count": 10, "shortest_Å": 2.73, "mean_Å": 3.32}}, "charge_e": 1.6, "volume_Å³": 13.4, "moment_μB": 0.0, "atoms_near": "C 1.18 0.26 1.63; C 1.59 0.98 -1.14; C -2.02 0.83 -0.17; C -1.18 1.76 0.61; C -1.43 -1.92 -0.81; Ta -1.57 -0.03 -2.23; Ta 2.77 -0.49 0.35; Ta -2.65 -1.27 0.71; Ta 1.52 -0.73 -2.62; Ta -0.38 0.61 3.11; Ta 1.93 2.53 0.36; C 2.48 -1.99 -1.03; C -2.23 -0.27 2.49"}, "moving_most_across_the_top": "the guest", "at_the_end": {"neighbours": {"C": {"count": 4, "shortest_Å": 2.01, "mean_Å": 2.12}, "Ta": {"count": 10, "shortest_Å": 2.82, "mean_Å": 3.2}}, "charge_e": 1.41, "volume_Å³": 14.2, "moment_μB": 0.0}, "jump_Å": 2.7, "neighbours_left_behind": 10, "other_atoms_that_moved_over_1_Å": ["Ta 1.9"], "band": [[0.0, 0.0], [0.1, 0.11], [0.1, 0.25], [0.1, 0.12], [0.0, 0.11], [0.6, 0.6], [0.9, 0.57], [1.2, 0.76], [1.8, 0.9], [2.2, 0.79], [2.7, 0.18]], "band's_warnings": ["neb_end_point"], "other_bands'_tops_eV": ["0.90", "3.50 (unfinished)", "5.37 (unfinished)"], "moved_with_spin": false, "rise_in_the_cell's_pressure_from_start_to_top_GPa": 0.41}, "notes_on_the_results": {"doubts": ["The host settled by 0.8 eV around this guest, so its cell is no longer quite the one that other guests met."]}}, {"cell": 2, "solution_energy_eV": {"r²SCAN": -0.69, "PBEsol": -1.26, "RPBE": -0.69}, "barrier_eV": {"r²SCAN": 2.33, "PBEsol": 2.58, "RPBE": 2.18}, "top_over_the_element_eV": {"r²SCAN": 1.64, "PBEsol": 1.33, "RPBE": 1.49}, "end_over_start_eV": {"r²SCAN": -0.87, "PBEsol": -0.71, "RPBE": -0.85}, "log10_of_the_hop's_rate_per_s": {"100 °C": {"r²SCAN": -18.6, "PBEsol": -22.0, "RPBE": -16.5, "spread": 5.5}, "400 °C": {"r²SCAN": -4.3, "PBEsol": -6.2, "RPBE": -3.2, "spread": 3.0}}, "in_r²SCAN": {"start's_distance_from_the_void_Å": 0.3, "at_the_start": {"neighbours": {"C": {"count": 5, "shortest_Å": 2.15, "mean_Å": 2.24}, "Ta": {"count": 12, "shortest_Å": 2.67, "mean_Å": 3.11}}, "charge_e": 1.42, "volume_Å³": 12.1, "moment_μB": 0.0}, "host_atoms_displaced_over_1_Å_at_the_start": {}, "rise_in_the_cell's_pressure_on_insertion_GPa": 1.35, "estimated_change_at_a_relaxed_volume_eV": {"solution_energy": -0.03, "barrier": -0.16}, "at_the_top": {"neighbours": {"C": {"count": 5, "shortest_Å": 2.23, "mean_Å": 2.36}, "Ta": {"count": 10, "shortest_Å": 2.78, "mean_Å": 3.11}}, "charge_e": 1.46, "volume_Å³": 14.0, "moment_μB": 0.0}, "moving_most_across_the_top": "the guest", "at_the_end": {"neighbours": {"C": {"count": 5, "shortest_Å": 2.08, "mean_Å": 2.24}, "Ta": {"count": 9, "shortest_Å": 2.85, "mean_Å": 3.02}}, "charge_e": 1.57, "volume_Å³": 12.5, "moment_μB": 0.0}, "jump_Å": 3.45, "neighbours_left_behind": 12, "other_atoms_that_moved_over_1_Å": ["C 1.3", "C 1.1"], "band": [[0.0, 0.0], [0.5, 1.19], [0.3, 1.92], [1.0, 2.3], [2.1, 1.41], [3.4, -0.09], [3.5, -0.91]], "other_bands'_tops_eV": ["3.06", "6.89 (unfinished)", "7.84 (unfinished)"], "moved_with_spin": false, "rise_in_the_cell's_pressure_from_start_to_top_GPa": 1.98}}, {"cell": 2, "solution_energy_eV": {"r²SCAN": 1.2, "PBEsol": 0.65, "RPBE": 1.07}, "barrier_eV": {"r²SCAN": 0.62, "PBEsol": 0.5, "RPBE": 0.58}, "top_over_the_element_eV": {"r²SCAN": 1.82, "PBEsol": 1.15, "RPBE": 1.65}, "end_over_start_eV": {"r²SCAN": -1.56, "RPBE": -1.55}, "log10_of_the_hop's_rate_per_s": {"100 °C": {"r²SCAN": 4.5, "PBEsol": 6.1, "RPBE": 5.1, "spread": 1.6}, "400 °C": {"r²SCAN": 8.5, "PBEsol": 9.4, "RPBE": 8.8, "spread": 0.9}}, "in_r²SCAN": {"start's_distance_from_the_void_Å": 0.6, "at_the_start": {"neighbours": {"C": {"count": 5, "shortest_Å": 2.21, "mean_Å": 2.27}, "Ta": {"count": 10, "shortest_Å": 2.63, "mean_Å": 3.13}}, "charge_e": 1.28, "volume_Å³": 13.2, "moment_μB": 0.0}, "host_atoms_displaced_over_1_Å_at_the_start": {"C": 1}, "rise_in_the_cell's_pressure_on_insertion_GPa": 2.59, "estimated_change_at_a_relaxed_volume_eV": {"solution_energy": -0.11, "barrier": 0.05}, "at_the_top": {"neighbours": {"C": {"count": 6, "shortest_Å": 2.25, "mean_Å": 2.45}, "Ta": {"count": 10, "shortest_Å": 2.62, "mean_Å": 3.18}}, "charge_e": 1.28, "volume_Å³": 13.5, "moment_μB": 0.0}, "moving_most_across_the_top": "the guest", "at_the_end": {"neighbours": {"C": {"count": 4, "shortest_Å": 2.12, "mean_Å": 2.2}, "Ta": {"count": 9, "shortest_Å": 2.69, "mean_Å": 2.97}}, "charge_e": 1.25, "volume_Å³": 13.8, "moment_μB": 0.0}, "jump_Å": 2.01, "neighbours_left_behind": 9, "other_atoms_that_moved_over_1_Å": [], "band": [[0.0, 0.0], [0.1, 0.12], [0.4, 0.41], [0.7, 0.54], [1.2, 0.05], [1.7, -1.02], [2.0, -1.43]], "other_bands'_tops_eV": ["0.54", "0.99 (unfinished)", "1.10 (unfinished)", "2.10 (unfinished)"], "moved_with_spin": false, "rise_in_the_cell's_pressure_from_start_to_top_GPa": -0.6}}, {"cell": 3, "doubts": ["Some of these results are doubtful; see the notes after them."], "barrier_eV": {"RPBE": 1.57}, "end_over_start_eV": {"r²SCAN": -0.26, "PBEsol": -0.15, "RPBE": -0.4}, "log10_of_the_hop's_rate_per_s": {"100 °C": {"r²SCAN": -10.2, "PBEsol": -11.5, "RPBE": -8.3, "spread": 3.2}, "400 °C": {"r²SCAN": 0.4, "PBEsol": -0.4, "RPBE": 1.4, "spread": 1.8}}, "in_r²SCAN": {"start's_distance_from_the_void_Å": 0.5, "at_the_start": {"neighbours": {"C": {"count": 6, "shortest_Å": 2.21, "mean_Å": 2.37}, "Ta": {"count": 12, "shortest_Å": 2.94, "mean_Å": 3.23}}, "charge_e": 1.4, "volume_Å³": 13.9, "moment_μB": 0.0}, "host_atoms_displaced_over_1_Å_at_the_start": {}, "rise_in_the_cell's_pressure_on_insertion_GPa": 0.27, "estimated_change_at_a_relaxed_volume_eV": {"solution_energy": 0.0, "barrier": -0.03}, "at_the_top": {"neighbours": {"C": {"count": 6, "shortest_Å": 2.09, "mean_Å": 2.37}, "Ta": {"count": 10, "shortest_Å": 2.8, "mean_Å": 3.35}}, "charge_e": 1.48, "volume_Å³": 15.4, "moment_μB": 0.0}, "moving_most_across_the_top": "the guest", "at_the_end": {"neighbours": {"C": {"count": 6, "shortest_Å": 2.14, "mean_Å": 2.28}, "Ta": {"count": 11, "shortest_Å": 2.8, "mean_Å": 3.19}}, "charge_e": 1.58, "volume_Å³": 12.6, "moment_μB": 0.0}, "jump_Å": 3.19, "neighbours_left_behind": 11, "other_atoms_that_moved_over_1_Å": ["C 1.9", "Ta 1.4", "C 1.1", "C 1.0"], "band": [[0.0, 0.0], [0.1, 0.53], [0.2, 0.63], [0.2, 0.26], [0.3, 0.26], [0.3, 0.08], [0.6, 0.15], [1.4, 1.78], [2.8, 0.02], [3.1, -0.57], [3.2, -0.09]], "band's_warnings": ["neb_end_point"], "other_bands'_tops_eV": ["3.05 (unfinished)", "6.29 (unfinished)", "7.81 (unfinished)"], "moved_with_spin": false, "rise_in_the_cell's_pressure_from_start_to_top_GPa": 0.92}, "notes_on_the_results": {"doubts": ["Between its ends the band dips 0.5 eV below both, so the barrier isn't that of leaving the lowest state on the way."]}}, {"cell": 3, "solution_energy_eV": {"r²SCAN": -0.49, "PBEsol": -0.78, "RPBE": -0.37}, "barrier_eV": {"r²SCAN": 3.24, "PBEsol": 3.37, "RPBE": 3.03}, "top_over_the_element_eV": {"r²SCAN": 2.76, "PBEsol": 2.59, "RPBE": 2.66}, "end_over_start_eV": {"r²SCAN": 0.29, "PBEsol": 0.39, "RPBE": 0.27}, "log10_of_the_hop's_rate_per_s": {"100 °C": {"r²SCAN": -30.9, "PBEsol": -32.6, "RPBE": -28.1, "spread": 4.5}, "400 °C": {"r²SCAN": -11.1, "PBEsol": -12.0, "RPBE": -9.6, "spread": 2.4}}, "in_r²SCAN": {"start's_distance_from_the_void_Å": 0.5, "at_the_start": {"neighbours": {"C": {"count": 5, "shortest_Å": 2.14, "mean_Å": 2.25}, "Ta": {"count": 8, "shortest_Å": 2.7, "mean_Å": 2.97}}, "charge_e": 1.06, "volume_Å³": 13.8, "moment_μB": 0.0}, "host_atoms_displaced_over_1_Å_at_the_start": {}, "rise_in_the_cell's_pressure_on_insertion_GPa": 1.65, "estimated_change_at_a_relaxed_volume_eV": {"solution_energy": -0.06, "barrier": -0.17}, "at_the_top": {"neighbours": {"C": {"count": 5, "shortest_Å": 2.0, "mean_Å": 2.21}, "Ta": {"count": 9, "shortest_Å": 2.65, "mean_Å": 3.13}}, "charge_e": 1.26, "volume_Å³": 13.9, "moment_μB": 0.0}, "moving_most_across_the_top": "the guest", "at_the_end": {"neighbours": {"C": {"count": 7, "shortest_Å": 2.12, "mean_Å": 2.33}, "Ta": {"count": 8, "shortest_Å": 2.67, "mean_Å": 3.04}}, "charge_e": 1.54, "volume_Å³": 11.7, "moment_μB": 0.0}, "jump_Å": 2.95, "neighbours_left_behind": 7, "other_atoms_that_moved_over_1_Å": ["C 1.0"], "band": [[0.0, 0.0], [0.2, 0.19], [0.2, 0.3], [0.6, 1.11], [1.8, 3.14], [2.9, 0.54], [3.0, 0.4], [3.0, 0.43], [3.0, 0.37], [3.0, 0.45], [3.0, 0.28]], "band's_warnings": ["neb_end_point"], "other_bands'_tops_eV": ["3.29", "3.87 (unfinished)", "3.51 (unfinished)"], "moved_with_spin": false, "rise_in_the_cell's_pressure_from_start_to_top_GPa": 1.79}}], "run_times": ["a search for paths on the learned potential PET-MAD-S 1.6 (113 atoms): 2,499 s on 16 vCPUs (AMD EPYC).", "r²SCAN relaxations and elastic bands in our DFT code, for a guest in a void, 12 runs (113 atoms): 696 to 3,296 s each on 16 vCPUs (AMD EPYC, AMD EPYC 9755, Intel Xeon, Intel Xeon 6975P-C).", "searches for saddles and their ends with a learned potential, and not DFT, 6 runs (113 atoms): 37 to 191 s each on one shared H100.", "searches for lower electronic states, and single points in r²SCAN, PBEsol and RPBE, in our DFT code, 7 runs (112 to 113 atoms): 1,806 to 6,239 s each on 16 vCPUs (AMD EPYC, AMD EPYC 9755, Intel Xeon).", "r²SCAN relaxation of an element's crystal in our DFT code (1 atoms): 11 s on 8 vCPUs (AMD EPYC).", "PBEsol relaxation of an element's crystal in our DFT code (1 atoms): 8 s on 8 vCPUs (AMD EPYC).", "RPBE relaxation of an element's crystal in our DFT code (1 atoms): 9 s on 8 vCPUs (AMD EPYC).", "searches for lower electronic states, and single points in r²SCAN, PBEsol and RPBE, in our DFT code, 2 runs (112 atoms): 33 to 38 s each on one H200.", "searches for lower electronic states, and single points in r²SCAN, PBEsol and RPBE, in our DFT code (112 atoms): 33 s on one H100."]}